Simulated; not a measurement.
{"formula": "BaZrO3", "space_group": "Pm-3m", "property": "Seebeck coefficient against doping and temperature", "of": {"carriers": "holes"}, "method": {"name": "Boltzmann equation at a constant relaxation time, on r²SCAN's bands with spin–orbit coupling", "program": "The DFT code and BoltzTraP2 26.3.1", "known_error": "In our only tests with gaps over 1 eV in r²SCAN, on three oxides and TiCoSb, whose gaps reach 2.2 eV, it fell short of all 14 measured coefficients, typically by a third."}, "notes": ["BoltzTraP2 interpolated the bands from 138 k-points that symmetry leaves distinct, and misses further points near the edges by about 1 meV.", "Each mass is that of one parabolic band with as many holes and the same conductivity or Seebeck coefficient.", "While one sign of carrier conducts, the coefficient depends on how the relaxation time changes with energy, and not on its length. The second set of values has scattering in proportion to the density of states, which in doped crystals missed measurements by more, nearly always falling short, and sometimes had the wrong sign.", "Doping only moves the Fermi level in the static crystal's bands, which is crude at 10²¹ per cm³. Phonon drag and polarons are left out, and whether the crystal can be so doped or so heated isn't calculated.", "The remaining notes are on the crystal's structure and ground state.", "The gap in r²SCAN is typically 20 to 30% too narrow, by our tests."], "caution": "Some of these results are doubtful; see the notes after them.", "values": {"net_doping_per_cm3": [1e+18, 1e+19, 1e+20, 1e+21], "seebeck_coefficient_microvolt_per_K": {"300 K": [741, 543, 346, 160], "600 K": [818, 620, 422, 226], "900 K": [862, 664, 466, 269]}, "seebeck_coefficient_with_scattering_by_density_of_states_microvolt_per_K": {"300 K": [681, 484, 292, 136], "600 K": [788, 590, 393, 205], "900 K": [834, 635, 437, 242]}, "conductivity_over_relaxation_time_1e18_per_ohm_m_s": {"300 K": [0.014, 0.14, 1.4, 13], "600 K": [0.013, 0.13, 1.3, 13], "900 K": [0.013, 0.13, 1.3, 13]}, "fermi_level_below_the_valence_band_top_eV": {"300 K": [-0.15, -0.09, -0.03, 0.04], "600 K": [-0.36, -0.24, -0.12, 0.01], "900 K": [-0.59, -0.41, -0.23, -0.04]}, "conductivity_mass_in_electron_masses": {"300 K": [2.0, 2.0, 2.0, 2.1], "600 K": [2.1, 2.1, 2.1, 2.2], "900 K": [2.2, 2.2, 2.2, 2.2]}, "seebeck_mass_in_electron_masses": {"300 K": [6.8, 6.8, 6.8, 6.7], "600 K": [6.2, 6.2, 6.2, 6.0], "900 K": [5.8, 5.8, 5.8, 5.7]}, "highest_power_factor_over_relaxation_time_1e10_W_per_m_K2_s": {"300 K": 34, "600 K": 67, "900 K": 93}, "doping_at_that_power_factor_per_cm3": {"300 K": 1e+21, "600 K": 1e+21, "900 K": 1e+21}, "seebeck_coefficient_at_that_power_factor_microvolt_per_K": {"300 K": 160, "600 K": 226, "900 K": 269}, "gap_of_these_bands_eV": 3.7}, "structure": {"cell": {"a": 4.205}, "sites": [["Ba", "1a", 0, 0, 0], ["Zr", "1b", 0.5, 0.5, 0.5], ["O", "3c", 0, 0.5, 0.5]], "relaxed_in": "r²SCAN", "starting_structure": "a measured one from the Crystallography Open Database"}, "ground_state": {"method": "r²SCAN", "program": "dft", "energy_above_hull_meV_per_atom": 0, "magnetic_order": "none"}, "notes_on_the_results": {"notes": ["The bands have a gap of 3.70 eV, against a gap of 3.73 eV without spin–orbit coupling.", "Within 0.3 eV of their top, the valence bands have maxima at R (one valley, shared by 2 bands), at R (one valley, 0.02 eV lower) and at Γ (one valley, shared by 2 bands, 0.19 eV lower). Valleys with a barrier of under 15 meV between them count as one.", "The highest power factor is sought among the dopings of 10¹⁷ to 10²¹ per cm³ that give the coefficient the carriers' own sign, and leave the Fermi level within 0.5 eV of the gap. At 300, 600 and 900 K it is still rising at one of those limits."]}, "run_times": {"this_property": ["r²SCAN+SOC single point with band energies, 2 runs (5 atoms, 128 k-points): 13 s (bands at 36 k-points) and 25 s (bands at 28 k-points) on 4 vCPUs.", "r²SCAN+SOC single point with band energies (5 atoms, 128 k-points, bands at 114 k-points): 11 s on 16 vCPUs (AMD EPYC).", "BoltzTraP2, band interpolation and Boltzmann transport (5 atoms, 9 bands, 138 irreducible k-points): 6 s on 4 vCPUs (AMD EPYC).", "BoltzTraP2, band interpolation and search for valleys (5 atoms, 9 bands, 138 irreducible k-points): 3 s on 4 vCPUs (AMD EPYC).", "Together these used 6.1 vCPU-minutes."]}}